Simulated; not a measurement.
{"formula": "LaPO4", "space_group": "P2_1/c", "property": "the gap in a hybrid that is tuned to an exact condition in this crystal", "method": {"name": "an optimally tuned hybrid, starting from the crystal as relaxed in r²SCAN", "program": "Our DFT code; Quantum ESPRESSO 7.5 and the patched development version 8.0dev_s227 for the tuning; Wannier90 4.0.3", "run_in": "an optimally tuned hybrid with spin–orbit coupling", "in_general": "It is a PBE-based variant of Wing et al.'s hybrid (arXiv:2012.03278). Exact exchange has a share 1/ε∞ at long range. At short range it is tuned until removing an electron from a valence Wannier function costs its level's depth. Elements beyond Ni bring spin–orbit coupling. On 16 simple solids' measured cells, ours missed measured gaps by 0.13 eV on average, 0.4 at worst, allowing for omitted zero-point motion. Quantum ESPRESSO gives the energies, Wannier90 the function, pydefect the images' term and our DFT code the bands. Our own scripts find the share and the function's level and spread, and take spin–orbit coupling and off-mesh edges from a simpler hybrid.", "caveats": ["With r²SCAN's permittivity in place of a hybrid's, this version's gaps lay 0.1 eV under the published method's on average in 16 solids, and 0.3 eV under at most."]}, "notes": ["The crystal as relaxed in r²SCAN was calculated, with no atom moved, in a hybrid based on PBE whose share of exact exchange changes smoothly with the distance between electrons, from one value to another, and is half-way at 1.3 Å. That distance, set by a range parameter of 0.2 per bohr, is held fixed. Quantum ESPRESSO and Wannier90 tuned the share, and our DFT code gave the bands.", "The share at short range was tuned on a Wannier function of the topmost isolated valence bands (8 per formula unit), the one whose mean level was highest in a first trial. Its centre is at O, and its spread is 1.92 Å².", "None of the solids behind this hybrid's stated error has an element beyond Ba, so its error here may be larger.", "This is the gap of a rigid lattice. Zero-point motion narrows MgO's by 0.5 eV and LiF's by 1.2 (Miglio et al., arXiv:2011.12765; Engel et al., arXiv:2205.04265)."], "structure": {"cell": {"a": 6.511, "b": 7.098, "c": 8.299, "beta": 126.42}, "sites": [["La", "4e", 0.1818, 0.16, 0.2826], ["P", "4e", 0.3078, 0.6637, 0.1953], ["O", "4e", 0.1172, 0.6694, 0.6194], ["O", "4e", 0.1959, 0.5078, 0.2507], ["O", "4e", 0.3292, 0.6074, 0.0264], ["O", "4e", 0.4187, 0.215, 0.1291]], "relaxed_in": "r²SCAN", "starting_structure": "a measured one from the Crystallography Open Database"}, "values": {"band_gap_by_the_optimally_tuned_hybrid_in_eV": 9.0, "excess_of_the_least_direct_gap_over_the_band_gap_by_the_optimally_tuned_hybrid_in_eV": 0.12, "tuned_share_of_exact_exchange_at_short_range_in_%": 32.8, "spread_of_the_Wannier_function_that_it's_tuned_on_in_Å²": 1.92}, "notes_on_the_results": {"notes": ["At long range the share is 29.9%, the inverse of the electronic permittivity, which by perturbation theory in r²SCAN is 3.34, the mean of the principal values 3.27, 3.28 and 3.49.", "In exact theory, taking an electron out of the highest filled level costs just that level's depth. A solid's bands are too spread out to show whether a hybrid obeys this, so it is asked of the function. In a cell of 48 atoms, with 0.73 eV added for the hole's periodic images, taking the electron out cost 0.03 eV more than the depth at a share of 32%, and 0.12 eV less than the depth at a share of 36%. A straight line through those gives the tuned share, 32.8%. An error of a tenth in the images' term would move that by 2.0 points.", "Band gap in the tuned hybrid, with spin–orbit coupling: 9.00 eV, indirect, from the zone-boundary point k = (0.5, 0, 0) to Γ. The least direct gap is 9.12 eV, at Γ. Without the coupling the band gap is the same. The change that the coupling makes was found on a coarser k-mesh. Here k is in the reciprocal axes of the conventional cell."]}, "run_times": {"this_calculation": ["Our DFT code, r²SCAN DFPT permittivity and Born charges with their ground state (24 atoms, 36 k-points): 4.2 min on 16 vCPUs (Intel Xeon).", "pydefect, image-charge correction: 3 s on 4 vCPUs (AMD EPYC).", "Our DFT code, PBE-based global hybrid single point with band energies, 2 runs (24 atoms): 80 s (12 k-points, bands at 7 k-points) and 3.0 min (3×3×3 k-mesh, bands at 8 k-points) on 16 vCPUs.", "Our DFT code, range-separated hybrid single point, 2 runs (24 atoms): 75 s (12 k-points) and 1.7 min (3×3×3 k-mesh) on 16 vCPUs (AMD EPYC).", "Our DFT code, r²SCAN+SOC single point with band energies (24 atoms, 3×3×3 k-mesh, with a search for the band edges over many further k-points): 19 min on 16 vCPUs (Intel Xeon).", "Our DFT code, PBE-based global hybrid+SOC single point with band energies (24 atoms, 12 k-points, bands at 2 k-points): 7.0 min on 16 vCPUs (AMD EPYC)."]}}